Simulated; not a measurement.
{"fragment": "CH3CC", "formula": "C3H3", "face": "θ-CuAl₂(101)", "about": "Part of a network of reactions for the thermal atomic layer deposition of CuAl2 on itself. The slab was cut from the crystal at rev-vdW-DF2's lattice (a = 6.044, c = 4.870 Å), and is 6.3 Å thick, with its lowest 42% of atoms held and Al and Cu outermost. In rev-vdW-DF2 its surface energy is 20% above that of the lowest face that was tried, (001), at chemical potentials midway between those of the film's equilibria with its two neighbouring solids. In rev-vdW-DF2's tests of this slab with Cl, CO and an adatom, a finer k-mesh than the energies' moved an energy of adsorption by up to 0.03 eV (2.5%), a wider cell (where the site was the same) by 0.01 eV (1.1%), and more held layers by 0.11 eV (10.4%), where the percentages are of those energies' mean size. By rev-vdW-DF2's static energies this ending would take up more Al even at the film's Al-poor limit, so a lone fragment here binds to a face that would probably be partly covered. The film is taken to be this form of the crystal, though it may grow in another, or be amorphous.", "method": "Plane-wave PAW DFT. rev-vdW-DF2 made the structures and vibrations, from starts that learned potentials proposed, and r²SCAN+rVV10, optB88-vdW and RPBE are single points on those structures. optB88-vdW is close kin to rev-vdW-DF2, so their agreement shows little, and RPBE has no dispersion, so it binds large fragments too weakly. A star marks what is adsorbed. Each fragment is alone in its cell on a clean face, where a film that grows is crowded and rough. Energies are electronic, with no zero-point energy unless they say so. The slab is Al48Cu24, with its lowest 30 atoms held, in a cell of 1.41 nm² by 22.5 Å, with a dipole correction. Its k-mesh is 2×2 shifted for structures and 3×3 shifted for energies, which are extrapolated from a Gaussian smearing of 0.2 eV. Each energy had a search for lower electronic states. rev-vdW-DF2's also tested for a magnet, and the other methods have spin only where it found one. Free molecules and solids were relaxed in rev-vdW-DF2 too, in cells and meshes of their own, and each method has one cutoff for them and the slab. Atoms count as bonded within 1.22 times the sum of their covalent radii plus 0.1 Å, and hollows of different stacking aren't told apart. Wavenumbers are with the slab held still, so by the reduced mass the stretch of a bond to one of its atoms is too low, by up to about half where that atom is much the lighter.", "search": "The learned potential PET-MAD relaxed 112 starts, which were made by docking it at random sites. It then tried 64 changes to the lowest. Another learned potential relaxed 144 more starts. DFT relaxed 5 of the proposed structures.", "known_errors": ["Against 9 binding energies of H, O and small molecules on Ru, Rh and Ir, derived from measurements, the mean absolute error was 0.33 eV (29% of the mean size) in rev-vdW-DF2, 0.49 (43%) in r²SCAN+rVV10, 0.33 (29%) in optB88-vdW and 0.29 (25%) in RPBE. In rev-vdW-DF2, all of them were too strong. RPBE's error is mostly that of NH₃ and two alkanes, which it binds too weakly or not at all. In rev-vdW-DF2, 7 differences between them of over 0.2 eV (0.61 on average) were 25% off, and 100% had the right sign. So rev-vdW-DF2 missed our pass mark (0.2 eV and 25%, with differences under 50% off and 85% right in sign). Trends between faces are barely tested. No measured case had a halogen, a precursor or a large ligand, or was on Mo or a compound.", "A random 75 early fragments were searched again, about three times as hard and from another seed. In rev-vdW-DF2 that found a state over 0.1 eV lower (3% of a mean formation energy) in 6 of them, by at most 0.8 eV. The larger ones among them had had about 50 to 65 starts on PET-MAD, where later ones have 112."], "formation_energy_eV": {"reaction": "3 CH4(g) → CH3CC* + 4.5 H2(g)", "rev-vdW-DF2": 3.88, "r²SCAN+rVV10": 4.19, "optB88-vdW": 3.8, "RPBE": 4.87, "range": "1.07 eV, 26% of their mean size (0.39 eV without RPBE)", "signs": "agree"}, "in_rev-vdW-DF2": {"bonded": "C to 3 Al; C to 2 Al", "bonds_to_the_slab_Å": {"C1–Al(s)": [2.02, 2.04, 2.06], "C2–Al(s)": [2.05, 2.38]}, "own_bonds_Å": {"C1–C2": 1.4, "C2–C3": 1.51, "C3–H4": 1.1, "C3–H5": 1.1, "C3–H6": 1.1}, "bader_charge_e": -2.35, "bader_charges_e": {"C1": -1.67, "C2": -0.74, "C3": 0.03, "H4": 0.02, "H5": 0.01, "H6": 0.0}, "work_function_eV": {"clean": 4.6, "with_it": 4.37}, "largest_move_of_a_slab_atom_Å": 0.33, "wavenumbers_cm-1": "95 161 169 243 304 393 474 548 905 959 1034 1255 1342 1414 1423 2898 2949 3011", "poses_and_their_eV_above_it_on_the_structures_mesh": [["C to 3 Al; C to 2 Al", 0.0], ["C to 1 Al and 1 Cu", 0.13], ["C to 1 Al and 1 Cu; C to 1 Al", 0.22]], "structure_Å": "C1 0.00 0.00 0.01; C2 -1.00 -0.60 0.78; C3 -1.10 -0.38 2.27; H4 -0.27 -0.91 2.77; H5 -2.05 -0.77 2.69; H6 -1.02 0.69 2.52; Al(s) 0.70 -0.54 -1.85; Al(s) -1.47 1.27 -0.60; Al(s) 1.31 1.55 0.03; Al(s) -1.60 -2.37 -0.09"}, "run_times": ["a search for a fragment's poses with the learned potential PET-MAD (78 atoms): 490 s on 16 vCPUs (AMD EPYC).", "relaxations with a learned potential, and not DFT (78 atoms): 14 s on one shared H100.", "rev-vdW-DF2 relaxation of a slab, 6 runs (72 to 78 atoms): 53 to 214 s each on 16 vCPUs (AMD EPYC, Intel Xeon).", "rev-vdW-DF2 single point on a slab, with a search for lower electronic states, 3 runs (72 to 78 atoms): 18 to 450 s each on 16 vCPUs (AMD EPYC, Intel Xeon).", "r²SCAN+rVV10 single point on a slab, with a search for lower electronic states, 2 runs (72 to 78 atoms): 152 to 175 s each on 16 vCPUs (Intel Xeon).", "optB88-vdW single point on a slab, with a search for lower electronic states, 2 runs (72 to 78 atoms): 28 to 32 s each on 16 vCPUs (AMD EPYC).", "RPBE single point on a slab, with a search for lower electronic states, 2 runs (72 to 78 atoms): 21 to 53 s each on 16 vCPUs (AMD EPYC).", "rev-vdW-DF2 force constants of an adsorbate by finite differences in the DFT code (78 atoms): 1,115 s on 16 vCPUs (Intel Xeon)."]}